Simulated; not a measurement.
{"series": "H going under Mo₃Si(110)", "what_changes": "the coverage", "about": "These values are gathered from the members' own records, and the series may have further members that aren't given here. A pair of members is compared in the methods that have both. The methods disagree on it if two put it in opposite orders, each by more than any stated margin, and it's otherwise too close to tell if one is within that margin. Signs are counted likewise. A percentage is null where the mean size is within the margin. Agreement between methods doesn't show that they're right.", "quantities": [{"quantity": "the shallow state's energy over that on the face, in eV", "methods_and_checks": ["Plane-wave PAW DFT in VASP 6.6.1, with its usual datasets at 450 eV. rev-vdW-DF2 made the structures, from the proposals of the learned potential PET-MAD. RPBE, BEEF-vdW and r²SCAN+rVV10 are single points on those, with all lengths scaled to each one's own lattice. The face is an ideal one, in a small cell with no other defect, and energies are electronic unless they say otherwise. The shallow zone is the first 2 to 3 Å under the face, and the deep one the next as many. The values are for one atom going under, while any others stay on the face. Our check against measurements, mostly quoted ones, had only lone atoms in pure metals, with no halogen and only two on a lattice site. It added the interstitials' zero-point energies. For the deepest H's energy against the enthalpy of solution in the bulk, in 14 cases (H), rev-vdW-DF2 was off by a mean 0.11 eV (24% of their mean size), and by 21% in the changes between them, which met our mark. The first figure is 42% in RPBE, 52% in BEEF-vdW and 23% in r²SCAN+rVV10. For the face's state against the deepest, beside the enthalpy of segregation, in 15 cases (C, S, Si and H), rev-vdW-DF2 was off by a mean 0.29 eV (23% of their mean size), and by 56% in the changes between them, which missed our mark. The first figure is 25% in RPBE, 25% in BEEF-vdW and 30% in r²SCAN+rVV10. Those on a lattice site were off by 0.70 eV (50%) and 0.75 eV (79%), against measurements that we had marked beforehand as weak. For the barriers against measured ones, most of which are of diffusion in the bulk and were set beside the inner hop's, in 15 cases (C, H, N and O), rev-vdW-DF2 was off by a mean 0.24 eV (18% of their mean size), and by 34% in the changes between them, which missed our mark. The first figure is 17% in RPBE, 19% in BEEF-vdW and 19% in r²SCAN+rVV10."], "members": [{"member": "1.5 on each nm²", "rev-vdW-DF2": 0.78, "RPBE": 0.77, "BEEF-vdW": 0.82, "r²SCAN+rVV10": 0.79}, {"member": "10.3 on each nm²", "note": "The top before the shallow state isn't on PET-MAD's lowest route, which gave none in DFT, so it may be too high. DFT found no saddle between the proposed route's minima.", "rev-vdW-DF2": 0.62, "RPBE": 0.66, "BEEF-vdW": 0.68, "r²SCAN+rVV10": 0.69}], "agreement": {"margin": 0.05, "all methods": {"on_each_member's_sign": {"agree": 2, "disagree": 0}, "on_each_pair's_order": {"agree": 1, "disagree": 0}}, "RPBE against rev-vdW-DF2": {"on_each_member's_sign": {"agree": 2, "disagree": 0}, "on_each_pair's_order": {"agree": 1, "disagree": 0}, "mean_difference": 0.015, "mean_absolute_difference_as_percent_of_the_mean_size": 3.6, "mean_absolute_difference_in_changes_between_members_as_percent_of_their_mean_size": 31.3}, "BEEF-vdW against rev-vdW-DF2": {"on_each_member's_sign": {"agree": 2, "disagree": 0}, "on_each_pair's_order": {"agree": 1, "disagree": 0}, "mean_difference": 0.05, "mean_absolute_difference_as_percent_of_the_mean_size": 7.1, "mean_absolute_difference_in_changes_between_members_as_percent_of_their_mean_size": 12.5}, "r²SCAN+rVV10 against rev-vdW-DF2": {"on_each_member's_sign": {"agree": 2, "disagree": 0}, "on_each_pair's_order": {"agree": 1, "disagree": 0}, "mean_difference": 0.04, "mean_absolute_difference_as_percent_of_the_mean_size": 5.7, "mean_absolute_difference_in_changes_between_members_as_percent_of_their_mean_size": 37.5}}}, {"quantity": "the deep state's energy over that on the face, in eV", "methods_and_checks": ["Plane-wave PAW DFT in VASP 6.6.1, with its usual datasets at 450 eV. rev-vdW-DF2 made the structures, from the proposals of the learned potential PET-MAD. RPBE, BEEF-vdW and r²SCAN+rVV10 are single points on those, with all lengths scaled to each one's own lattice. The face is an ideal one, in a small cell with no other defect, and energies are electronic unless they say otherwise. The shallow zone is the first 2 to 3 Å under the face, and the deep one the next as many. The values are for one atom going under, while any others stay on the face. Our check against measurements, mostly quoted ones, had only lone atoms in pure metals, with no halogen and only two on a lattice site. It added the interstitials' zero-point energies. For the deepest H's energy against the enthalpy of solution in the bulk, in 14 cases (H), rev-vdW-DF2 was off by a mean 0.11 eV (24% of their mean size), and by 21% in the changes between them, which met our mark. The first figure is 42% in RPBE, 52% in BEEF-vdW and 23% in r²SCAN+rVV10. For the face's state against the deepest, beside the enthalpy of segregation, in 15 cases (C, S, Si and H), rev-vdW-DF2 was off by a mean 0.29 eV (23% of their mean size), and by 56% in the changes between them, which missed our mark. The first figure is 25% in RPBE, 25% in BEEF-vdW and 30% in r²SCAN+rVV10. Those on a lattice site were off by 0.70 eV (50%) and 0.75 eV (79%), against measurements that we had marked beforehand as weak. For the barriers against measured ones, most of which are of diffusion in the bulk and were set beside the inner hop's, in 15 cases (C, H, N and O), rev-vdW-DF2 was off by a mean 0.24 eV (18% of their mean size), and by 34% in the changes between them, which missed our mark. The first figure is 17% in RPBE, 19% in BEEF-vdW and 19% in r²SCAN+rVV10."], "members": [{"member": "1.5 on each nm²", "rev-vdW-DF2": 1.02, "RPBE": 0.98, "BEEF-vdW": 1.03, "r²SCAN+rVV10": 1.02}, {"member": "10.3 on each nm²", "note": "The top before the shallow state isn't on PET-MAD's lowest route, which gave none in DFT, so it may be too high. DFT found no saddle between the proposed route's minima.", "rev-vdW-DF2": 1.07, "RPBE": 1.09, "BEEF-vdW": 1.12, "r²SCAN+rVV10": 1.16}], "agreement": {"margin": 0.05, "all methods": {"on_each_member's_sign": {"agree": 2, "disagree": 0}, "on_each_pair's_order": {"agree": 0, "disagree": 0, "too_close_to_tell": 1}}, "RPBE against rev-vdW-DF2": {"on_each_member's_sign": {"agree": 2, "disagree": 0}, "on_each_pair's_order": {"agree": 0, "disagree": 0, "too_close_to_tell": 1}, "mean_difference": -0.01, "mean_absolute_difference_as_percent_of_the_mean_size": 2.9, "mean_absolute_difference_in_changes_between_members_as_percent_of_their_mean_size": 120.0}, "BEEF-vdW against rev-vdW-DF2": {"on_each_member's_sign": {"agree": 2, "disagree": 0}, "on_each_pair's_order": {"agree": 0, "disagree": 0, "too_close_to_tell": 1}, "mean_difference": 0.03, "mean_absolute_difference_as_percent_of_the_mean_size": 2.9, "mean_absolute_difference_in_changes_between_members_as_percent_of_their_mean_size": 80.0}, "r²SCAN+rVV10 against rev-vdW-DF2": {"on_each_member's_sign": {"agree": 2, "disagree": 0}, "on_each_pair's_order": {"agree": 0, "disagree": 0, "too_close_to_tell": 1}, "mean_difference": 0.045, "mean_absolute_difference_as_percent_of_the_mean_size": 4.3, "mean_absolute_difference_in_changes_between_members_as_percent_of_their_mean_size": 180.0}}}, {"quantity": "the barrier from the face to the shallow state, in eV", "methods_and_checks": ["Plane-wave PAW DFT in VASP 6.6.1, with its usual datasets at 450 eV. rev-vdW-DF2 made the structures, from the proposals of the learned potential PET-MAD. RPBE, BEEF-vdW and r²SCAN+rVV10 are single points on those, with all lengths scaled to each one's own lattice. The face is an ideal one, in a small cell with no other defect, and energies are electronic unless they say otherwise. The shallow zone is the first 2 to 3 Å under the face, and the deep one the next as many. The values are for one atom going under, while any others stay on the face. Our check against measurements, mostly quoted ones, had only lone atoms in pure metals, with no halogen and only two on a lattice site. It added the interstitials' zero-point energies. For the deepest H's energy against the enthalpy of solution in the bulk, in 14 cases (H), rev-vdW-DF2 was off by a mean 0.11 eV (24% of their mean size), and by 21% in the changes between them, which met our mark. The first figure is 42% in RPBE, 52% in BEEF-vdW and 23% in r²SCAN+rVV10. For the face's state against the deepest, beside the enthalpy of segregation, in 15 cases (C, S, Si and H), rev-vdW-DF2 was off by a mean 0.29 eV (23% of their mean size), and by 56% in the changes between them, which missed our mark. The first figure is 25% in RPBE, 25% in BEEF-vdW and 30% in r²SCAN+rVV10. Those on a lattice site were off by 0.70 eV (50%) and 0.75 eV (79%), against measurements that we had marked beforehand as weak. For the barriers against measured ones, most of which are of diffusion in the bulk and were set beside the inner hop's, in 15 cases (C, H, N and O), rev-vdW-DF2 was off by a mean 0.24 eV (18% of their mean size), and by 34% in the changes between them, which missed our mark. The first figure is 17% in RPBE, 19% in BEEF-vdW and 19% in r²SCAN+rVV10."], "members": [{"member": "1.5 on each nm²", "rev-vdW-DF2": 0.91, "RPBE": 0.9, "BEEF-vdW": 0.95, "r²SCAN+rVV10": 0.93}, {"member": "10.3 on each nm²", "note": "The top before the shallow state isn't on PET-MAD's lowest route, which gave none in DFT, so it may be too high. DFT found no saddle between the proposed route's minima.", "rev-vdW-DF2": 1.01, "RPBE": 1.05, "BEEF-vdW": 1.06, "r²SCAN+rVV10": 1.11}], "agreement": {"margin": 0.05, "all methods": {"on_each_member's_sign": {"agree": 2, "disagree": 0}, "on_each_pair's_order": {"agree": 1, "disagree": 0}}, "RPBE against rev-vdW-DF2": {"on_each_member's_sign": {"agree": 2, "disagree": 0}, "on_each_pair's_order": {"agree": 1, "disagree": 0}, "mean_difference": 0.015, "mean_absolute_difference_as_percent_of_the_mean_size": 2.6, "mean_absolute_difference_in_changes_between_members_as_percent_of_their_mean_size": 50.0}, "BEEF-vdW against rev-vdW-DF2": {"on_each_member's_sign": {"agree": 2, "disagree": 0}, "on_each_pair's_order": {"agree": 1, "disagree": 0}, "mean_difference": 0.045, "mean_absolute_difference_as_percent_of_the_mean_size": 4.7, "mean_absolute_difference_in_changes_between_members_as_percent_of_their_mean_size": 10.0}, "r²SCAN+rVV10 against rev-vdW-DF2": {"on_each_member's_sign": {"agree": 2, "disagree": 0}, "on_each_pair's_order": {"agree": 1, "disagree": 0}, "mean_difference": 0.06, "mean_absolute_difference_as_percent_of_the_mean_size": 6.3, "mean_absolute_difference_in_changes_between_members_as_percent_of_their_mean_size": 80.0}}}]}